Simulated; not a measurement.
{"formula": "LaPtCuGe2", "space_group": "P4/nmm", "property": "orbital make-up of the electronic states", "method": {"name": "r²SCAN, with Löwdin's projections of the states", "program": "our DFT code", "known_error": "In our tests on 61 crystals, our DFT code and VASP agreed within 0.05 eV on a centre and 1 point on a share nine times in ten, but another choice of orbitals often changes a share by 10 to 60% of itself, and typically moves a centre by 0.1 eV, or by 0.3 for an early metal's d and 0.7 for a metal's p."}, "notes": ["Our DFT code projects the states on free atoms' orbitals, made orthogonal by Löwdin's method, and our own script averages over energy, so counts and shares are approximate.", "A shell's centre is the mean energy of the middle 80% of its filled states, over all its element's atoms, and its marks are the means around their 10% and 90% points. Its count includes its share of the bonds, so a formally empty shell has one too.", "Energies are from the Fermi level, and states are counted down to −12 eV, or −17 for La 5d, Ge 4s and Ge 4p. A shell may have gaps between its marks, so its centre is a mean and needn't be a level. Weight in a distant band can pull a mark far out, and the centre too.", "Densities of states are of both spins, and are converged to about 5%, except beside narrow peaks and in dips. Those at the Fermi level are averaged over about 0.1 eV, so beside a steep edge they take in its tail.", "The rest of the states lies in shells that aren't named, such as most elements' outer s, or in no orbital, as between the atoms. Most metals' empty p shells aren't projected on, so their neighbours' counts and shares take in part of that weight.", "The d shell of La is wide enough to take in part of the neighbours' states, so its weight in the filled states and at the Fermi level can be too high.", "The f shell of La is empty in the free atom, so its count is mixed in from other states, and its weight in the filled states and at the Fermi level depends much on the projection.", "These states are calculated without spin–orbit coupling, which would split Pt 5d."], "values": {"filled_shells": {"La 5d": {"electrons_per_atom": 2.2, "centre_eV": -2.69, "lower_mark_eV": -8.0, "upper_mark_eV": -0.4}, "La 4f": {"electrons_per_atom": 0.2, "centre_eV": -1.88, "lower_mark_eV": -5.4, "upper_mark_eV": -0.2}, "Pt 5d": {"electrons_per_atom": 8.9, "centre_eV": -4.11, "lower_mark_eV": -6.0, "upper_mark_eV": -2.1}, "Cu 3d": {"electrons_per_atom": 9.7, "centre_eV": -3.21, "lower_mark_eV": -4.0, "upper_mark_eV": -2.2}, "Ge 4s": {"electrons_per_atom": 1.4, "centre_eV": -8.85, "lower_mark_eV": -10.9, "upper_mark_eV": -2.8}, "Ge 4p": {"electrons_per_atom": 2.9, "centre_eV": -3.31, "lower_mark_eV": -6.4, "upper_mark_eV": -0.7}}, "states_at_the_fermi_level_per_eV_per_atom": 0.36, "mean_states_per_eV_per_atom_in_ranges_from_the_fermi_level": {"−1.5 to 0 eV": 0.52, "−0.3 to 0 eV": 0.41, "0 to 0.3 eV": 0.33, "0 to 1.5 eV": 0.29}, "shares_at_the_fermi_level_percent": {"Ge 4p": 37, "La 5d": 25, "Pt 5d": 12, "Ge 4s": 6, "Cu 3d": 6, "La 4f": 6, "the rest": 8}, "states_at_the_fermi_level_per_eV_per_atom_of_its_element": {"La 5d": 0.46, "La 4f": 0.1, "Pt 5d": 0.23, "Cu 3d": 0.1, "Ge 4s": 0.056, "Ge 4p": 0.34}}, "structure": {"origin_choice": 2, "cell": {"a": 4.328, "c": 10.11}, "sites": [["La", "2c", 0.25, 0.25, 0.2437], ["Pt", "2c", 0.25, 0.25, 0.6254], ["Cu", "2a", 0.75, 0.25, 0], ["Ge", "2b", 0.75, 0.25, 0.5], ["Ge", "2c", 0.25, 0.25, 0.8743]], "relaxed_in": "r²SCAN", "starting_structure": "a calculated one from the Open Quantum Materials Database"}, "ground_state": {"method": "r²SCAN", "program": "our DFT code", "energy_above_hull_meV_per_atom": 0, "magnetic_order": "none"}, "notes_on_the_results": {"notes": ["Within 1.5 eV of the Fermi level the density of states, per eV and atom and averaged over about 0.1 eV, is highest (0.65) at −1.20 eV. Within 1.5 eV of the Fermi level it is lowest (0.20) at +1.00 eV.", "The remaining notes are on the crystal's structure and ground state.", "The crystal's relaxation began in space group P2_1/m with 10 atoms in the primitive cell, and ended within 0.03 Å of the higher symmetry of space group P4/nmm."]}, "run_times": {"this_property": ["Our DFT code, r²SCAN single point with density of states (10 atoms, 256 k-points, 1,575-point k-mesh for the density of states): 47 s on 16 vCPUs (AMD EPYC)."]}}